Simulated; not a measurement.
{"formula": "LiCrV(P2O7)2", "space_group": "P1", "property": "band gap", "method": {"name": "HSE06, without phonons or spin–orbit coupling", "program": "dft", "known_error": "In our tests on 44 magnetic insulators of 3d metals, HSE06 missed the measured gap, mostly an edge of absorption, by 0.7 eV on average, and was usually too wide."}, "notes": ["The least direct gap is taken within one spin.", "Excitations within a partly filled d shell can absorb light far below this gap.", "Coordinates of k are in the reciprocal axes of the conventional cell.", "The remaining notes are on the crystal's structure and ground state.", "r²SCAN+U can choose the wrong magnetic order, or give one to a crystal that really has none."], "caution": "The crystal's structure or ground state is in some doubt; see the notes after the results.", "structure": {"cell": {"a": 4.809, "b": 6.925, "c": 7.928, "alpha": 90.1, "beta": 90.53, "gamma": 107.9}, "sites": [["Li", "1a", -0.001, 0.0003, -0.0019], ["Cr", "1a", 0.6171, 0.5942, 0.8636], ["V", "1a", 0.0406, 0.0476, 0.3736], ["P", "1a", 0.0609, 0.4156, 0.0898], ["P", "1a", 0.2309, 0.8362, 0.6841], ["P", "1a", 0.4332, 0.8053, 0.1887], ["P", "1a", 0.6168, 0.2328, 0.5895], ["O", "1a", 0.0981, 0.8417, 0.5084], ["O", "1a", 0.216, 0.9276, 0.187], ["O", "1a", 0.2461, 0.3997, 0.9394], ["O", "1a", 0.2573, 0.5749, 0.2247], ["O", "1a", 0.4078, 0.693, 0.6881], ["O", "1a", 0.4245, 0.2235, 0.4336], ["O", "1a", 0.4442, 0.063, 0.7197], ["O", "1a", 0.5765, 0.8149, 0.0173], ["O", "1a", 0.6538, 0.868, 0.3311], ["O", "1a", 0.7066, 0.4263, 0.6871], ["O", "1a", 0.8005, 0.483, 0.0471], ["O", "1a", 0.8907, 0.1769, 0.538], ["O", "1a", 0.9738, 0.213, 0.1839], ["O", "1a", 1.0005, 0.8101, 0.8194]], "relaxed_in": "r²SCAN+U (U = 1 eV on Cr and 1 eV on V)", "starting_structure": "a calculated one from the Alexandria database"}, "values": {"band_gap_eV": 2.59, "gap_type": "indirect", "valence_top_at": "zone-boundary point k = (−0.5, 0.5, 0.5)", "conduction_bottom_at": "zone-boundary point k = (0, 0.5, 0)", "least_direct_gap_eV": 2.76, "least_direct_gap_at": "zone-boundary point k = (0, 0, 0.5)", "sizes_of_the_largest_moments_within_atomic_spheres_μB": {"Cr": 2.45, "V": 0.8}}, "ground_state": {"method": "r²SCAN+U", "program": "dft", "energy_above_hull_meV_per_atom": 7, "band_gap_eV": 1.16, "magnetic_order": "ferromagnetic", "kind_of_order_is_decided_in_this_method": false}, "notes_on_the_results": {"notes": ["Both edges belong to the majority spin.", "The remaining notes are on the crystal's structure and ground state.", "The magnetic order is undecided, since the lowest states are too close to rank with confidence."]}, "run_times": {"this_property": ["HSE06 single point with band energies (21 atoms, 32 k-points, bands at 8 k-points, spin-polarised): 1.9 min on 16 vCPUs (Intel Xeon)."]}}